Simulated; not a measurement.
{"formula": "Zn3TeO6", "space_group": "C2/c", "property": "electric field gradients and quadrupole couplings", "method": {"name": "r²SCAN", "program": "dft", "known_error": "In our tests on 74 crystals, 83 quadrupole couplings of various elements lay typically 10% from the measured ones, and within 25% four times in five, though small ones can be far off."}, "notes": ["The gradients are for atoms at rest. Vzz is the tensor's principal value of largest size. A coupling is the size of eQVzz/h, for the isotope's tabulated quadrupole moment Q (Stone, IAEA, INDC(NDS)-0833, 2021). A site's number counts its element's sites in the structure's order.", "Spin–orbit coupling is left out, which can move the gradients at and beside Te. In our tests it moved some heavy elements' by next to nothing, and Bi's in Bi₂Se₃ by over half.", "The remaining notes are on the crystal's structure and ground state.", "A crystal with this formula and space group has been made, but this one began from another, predicted structure, and needn't have the same arrangement of atoms.", "The gap of an oxide of Zn, Cd, In or tetravalent Sn in r²SCAN is often half the real one."], "caution": "Some of these results are doubtful; see the notes after them.", "values": {"sites": {"Zn1": {"Vzz_1e21_V_per_m2": 4.29, "asymmetry": 0.32, "Vzz_axis": "at 78° to its shortest bond (to O)", "isotope": "67Zn", "quadrupole_coupling_size_MHz": 12.6, "highest_NQR_line_MHz": 3.72}, "Zn2": {"Vzz_1e21_V_per_m2": -2.57, "asymmetry": 0.9, "Vzz_axis": "at 33° to its shortest bond (to O)", "isotope": "67Zn", "quadrupole_coupling_size_MHz": 7.58, "highest_NQR_line_MHz": 2.04}, "Te": {"Vzz_1e21_V_per_m2": -6.04, "asymmetry": 0.16}, "O1": {"Vzz_1e21_V_per_m2": 11.8, "asymmetry": 0.69, "isotope": "17O", "quadrupole_coupling_size_MHz": 7.31, "highest_NQR_line_MHz": 2.03}, "O2": {"Vzz_1e21_V_per_m2": 8.24, "asymmetry": 0.48, "isotope": "17O", "quadrupole_coupling_size_MHz": 5.1, "highest_NQR_line_MHz": 1.47}, "O3": {"Vzz_1e21_V_per_m2": 11.8, "asymmetry": 0.83, "isotope": "17O", "quadrupole_coupling_size_MHz": 7.28, "highest_NQR_line_MHz": 1.98}}}, "structure": {"cell": {"a": 9.657, "b": 8.991, "c": 5.336, "beta": 97.38}, "sites": [["Zn", "4e", 0, 0.0864, 0.25], ["Zn", "8f", 0.185, 0.4028, 0.2981], ["Te", "4e", 0, 0.7377, 0.25], ["O", "8f", 0.1044, 0.2472, 0.0784], ["O", "8f", 0.1108, 0.0985, 0.6295], ["O", "8f", 0.1254, 0.4064, 0.6382]], "relaxed_in": "r²SCAN", "starting_structure": "a guess, made by putting other elements into another crystal's structure, and relaxing or resizing it with learned potentials"}, "ground_state": {"method": "r²SCAN", "program": "dft", "energy_above_hull_meV_per_atom": 0, "magnetic_order": "none"}, "notes_on_the_results": {"notes": ["Where the asymmetry is near 1, Vzz's sign and axis say little.", "The remaining notes are on the crystal's structure and ground state.", "Another structure of this formula, a measured one (COD 2211529) in space group C2/c too but with its atoms arranged differently, lies 6 meV per atom above the crystal."]}, "run_times": {"this_property": ["r²SCAN single point with electric field gradients (20 atoms, 180 k-points): 14 s on 16 vCPUs (AMD EPYC)."]}}